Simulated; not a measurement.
{"formula": "RbTbSe2", "space_group": "R-3m", "property": "surface energy and band edges", "of": {"face": "(1 0 -1 1)", "termination": "half a plane of Rb, with Se at 0.84 Å beneath it as cut"}, "method": {"name": "r²SCAN+rVV10 on a slab, with HSE06 for the band edges that are marked so", "program": "our DFT code", "known_error": "In our tests on ten faces, ionisation energies were on average 0.4 eV off in HSE06 and 0.8 in r²SCAN, and up to 1.1 and 1.7 too low (MgO), and seven faces' affinities 0.3 and 0.4 eV off on average, and up to 0.9 and 1.2; the surface energy is untested."}, "notes": ["The cut leaves half of one plane on each side, and a face that ends in a whole plane can have very different values.", "The cut breaks 8.9 Rb–Se (3.40 Å) and 5.9 Tb–Se (2.89 Å) bonds per nm², for the two new faces together.", "The band edges leave out the 4f levels of Tb, which may really lie in the gap and set the ionisation energy or the affinity.", "The slab is bare and stoichiometric. A learned potential (PET-OMat) chose its cut and starting positions, from which r²SCAN+rVV10 relaxed it, with its middle held. A reconstruction may have been missed.", "The remaining notes are on the crystal's structure and ground state.", "Tb is calculated as trivalent, with its 4f electrons held in the core, so their moment and levels are left out. Its PAW file is pslibrary's, regenerated with an added f projector that was set by agreement with VASP.", "The gap in r²SCAN+rVV10 is usually too narrow, but the 4f levels that are left out, above all Pr's and Tb's, can really lie inside a wide gap, and make the real one narrower still."], "values": {"surface_energy_J_per_m2": 0.63, "ionisation_energy_eV": 4.44, "electron_affinity_eV": 2.23, "ionisation_energy_hse06_eV": 4.69, "electron_affinity_hse06_eV": 2.0, "gap_at_face_eV": 2.21, "tensile_surface_stress_averaged_over_directions_N_per_m": 0.4, "outer_atoms_move_out_from_slab_middle_A": {"Rb": 0.21}}, "structure": {"cell": {"a": 4.207, "c": 23.691}, "sites": [["Rb", "3a", 0, 0, 0], ["Tb", "3b", 0, 0, 0.5], ["Se", "6c", 0, 0, 0.2327]], "relaxed_in": "r²SCAN+rVV10", "starting_structure": "a measured one from the Crystallography Open Database", "slab": {"atoms": 48, "thickness_A": 21.6, "surface_cell": {"a": 8.26, "b": 8.41, "gamma": 75.2}}}, "ground_state": {"method": "r²SCAN+rVV10", "program": "our DFT code", "energy_above_hull_meV_per_atom": 0, "magnetic_order_without_4f_moments": "none"}, "run_times": {"this_property": ["The learned potential PET-OMat, first guess at the structure, which DFT may not use (4 atoms): 10 s on 4 vCPUs (AMD EPYC).", "The learned potential PET-OMat, screening and relaxations of candidate slabs, 3 runs (at most 128 atoms): from 19 s (1 face) to 2.4 min (13 faces) on 16 vCPUs (AMD EPYC), summing to 3.1 min.", "Our DFT code, r²SCAN+rVV10 relaxation in a fixed cell, 3 runs (cell with vacuum): from 28 s (20 atoms, 8 k-points, 4 steps) to 40 s (16 atoms, 12 k-points, 4 steps) on 4 vCPUs, summing to 1.8 min.", "Our DFT code, r²SCAN+rVV10 relaxation in a fixed cell, 3 runs (cell with vacuum): from 16 s (24 atoms, 12 k-points, 4 steps) to 48 s (32 atoms, 4 k-points, 6 steps) on 16 vCPUs, summing to 94 s.", "Our DFT code, r²SCAN+rVV10 single point, 9 runs: from 7 s (4 atoms, 120 k-points) to 77 s (32 atoms, 9 k-points, cell with vacuum) on 4 vCPUs (Intel Xeon), summing to 4.6 min.", "Our DFT code, r²SCAN+rVV10 single point, 3 runs (cell with vacuum): from 12 s (32 atoms, 4 k-points) to 49 s (48 atoms, 9 k-points) on 16 vCPUs, summing to 81 s.", "Our DFT code, r²SCAN+rVV10 single point with band energies, 3 runs (cell with vacuum): from 13 s (24 atoms, 15 k-points, bands at 26 k-points) to 56 s (48 atoms, 9 k-points, bands at 20 k-points) on 16 vCPUs (AMD EPYC), summing to 96 s.", "Our DFT code, r²SCAN+rVV10 single point with band energies, 2 runs (4 atoms, bands at 1 k-point): 3 s (64 k-points) and 8 s (100 k-points) on 4 vCPUs.", "Our DFT code, HSE06 single point, 4 runs: from 14 s (4 atoms, 100 k-points) to 68 min (32 atoms, 4 k-points, cell with vacuum) on 16 vCPUs, summing to 76 min.", "Together these used 23 vCPU-hours.", "These runs were for 3 cuts of its faces together."]}}